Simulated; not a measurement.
{"formula": "Ag2RhV2Se6", "space_group": "P-1", "property": "relaxed structure and formation energy", "method": {"name": "r²SCAN", "program": "dft", "known_error": "On compounds other than oxides and halides in our tests, it missed measured formation enthalpies by 0.06 eV per atom and volumes by 1.6% on average. Its competing phases and elements may have used any of our builds. Put on one zero, their energies agreed within 0.13 meV per atom in nine of ten, but about one magnetic run in fifty ended in another state."}, "notes": ["A learned potential took the relaxation's first steps, and DFT finished it. No distortion of lower symmetry was looked for, except any that an order of spins or orbitals brings, so the crystal may be unstable against one.", "The hull is built from a list of measured and predicted phases of these elements, in the same method. Most of those were relaxed by a learned potential and then loosely by DFT, which in a few left the potential's cell as it was.", "In our tests the cohesive energies of 22 transition metals missed by 0.4 eV per atom on average, and a compound carries its elements' errors in proportion.", "A label such as Se1 counts that element's sites, in the structure's order.", "Our list of phases has no other structure of this formula, so none was compared.", "r²SCAN can choose the wrong magnetic order, or give one to a crystal that really has none."], "caution": "Some of these results are doubtful; see the notes after them.", "structure": {"cell": {"a": 6.036, "b": 6.133, "c": 7.757, "alpha": 78.2, "beta": 89.16, "gamma": 63.55}, "sites": [["Ag", "2i", 0.2904, 0.8595, 0.5075], ["Rh", "1a", 0, 0, 0], ["V", "2i", 0.2785, 0.3333, 0.9958], ["Se", "2i", 0.0457, 0.5994, 0.2114], ["Se", "2i", 0.3158, 0.7226, 0.8336], ["Se", "2i", 0.369, 0.9281, 0.189]], "relaxed_in": "r²SCAN", "before_relaxation": {"source": "a calculated one from the Alexandria database", "space_group": "C2/m", "cell": {"a": 5.943, "b": 10.738, "c": 7.846, "beta": 102.47}, "sites": [["Ag", "4g", 0, 0.1511, 0], ["Rh", "2c", 0, 0, 0.5], ["V", "4h", 0, 0.374, 0.5], ["Se", "4i", 0.3892, 0, 0.7246], ["Se", "8j", 0.1108, 0.178, 0.3266]]}}, "values": {"formation_energy_eV_per_atom": -0.592, "energy_above_hull_meV_per_atom": 41, "cohesive_energy_eV_per_atom": 3.84, "band_gap_eV": 0.38, "gap_is_direct": false, "least_direct_gap_eV": 0.58, "density_g_per_cm3": 5.92, "volume_Å3_per_atom": 22.8, "magnetic_order": "ferromagnetic", "kind_of_order_is_decided_in_this_method": true, "net_moment_μB_per_formula_unit": 3.0, "dimensions_of_bonding": 3, "is_polar": false, "nearest_neighbours_Å": {"V–Se": 2.38, "Ag–Se": 2.48, "Rh–Se": 2.48}, "neighbours": {"Ag": "2 Se at 2.48 and 2.49 Å (167° apart) and 1 Ag at 3.13 Å [1 more Se at 3.70 Å]", "Rh": "6 Se (2 at 2.48, 2 at 2.50 and 2 at 2.56 Å) and 2 V at 3.17 Å [RhSe₆ octahedron, angles 83 to 97°]", "V": "6 Se at 2.38 to 2.65 Å, 1 V at 3.07 Å and 1 Rh at 3.17 Å [VSe₆ octahedron, uneven bonds, angles 78 to 103°]", "Se1": "2 V at 2.38 and 2.54 Å and 1 Rh at 2.56 Å", "Se2": "1 Rh at 2.48 Å, 1 Ag at 2.48 Å and 2 V at 2.56 and 2.65 Å", "Se3": "2 V at 2.45 and 2.64 Å, 1 Ag at 2.49 Å and 1 Rh at 2.50 Å"}, "lowest_mixture_of_other_formulas": [{"formula": "V5Se8", "space_group": "C2/m", "share_of_atoms": 0.295, "formation_energy_eV_per_atom": -0.98, "structure_is_from": "the Materials Project"}, {"formula": "Ag2Se", "space_group": "P2_12_12_1", "share_of_atoms": 0.273, "formation_energy_eV_per_atom": -0.132, "structure_is_from": "the Materials Project"}, {"formula": "RhSe2", "space_group": "Pnma", "share_of_atoms": 0.273, "formation_energy_eV_per_atom": -0.517, "structure_is_from": "the Materials Project"}, {"formula": "V3Se4", "space_group": "C2/m", "share_of_atoms": 0.159, "formation_energy_eV_per_atom": -1.047, "structure_is_from": "the Materials Project"}], "energy_above_that_mixture_meV_per_atom": 41}, "notes_on_the_results": {"notes": ["The crystal's relaxation began in space group C2/m with 11 atoms in the primitive cell, and didn't keep that symmetry.", "Through its 6 Se, Rh shares edges with 6 V. Through its 6 Se, V shares edges with 3 Rh and 3 V. That count leaves out Ag.", "The formation energy is relative to fcc Ag, fcc Rh, bcc V and trigonal Se.", "The band gap runs from the top of the valence bands at the zone-boundary point k = (0, 0, 0.5) in the minority spin to the bottom of the conduction bands at the zone-boundary point k = (0, 0.5, 0.5) in the other. The least direct gap within one spin lies at a point near k = (0.04, 0.44, 0.61). Here k is in the reciprocal axes of the conventional cell.", "Without a U, the gap in r²SCAN of a compound with moments on an open d shell can be several times too narrow."]}, "run_times": {"relaxation_and_ground_state": ["The learned potential PET-OMat, first guess at the structure, which DFT may not use (11 atoms): 12 s on 4 vCPUs (AMD EPYC).", "r²SCAN single point, 8 runs (11 atoms): from 16 s (60 k-points, light settings) to 60 s (60 k-points, spin-polarised, light settings) on 4 vCPUs (Intel Xeon), summing to 5.0 min.", "r²SCAN single point, 25 runs (spin-polarised): from 7 s (11 atoms, 120 k-points, light settings) to 1.8 min (22 atoms, 96 k-points) on 16 vCPUs, summing to 11 min.", "r²SCAN relaxation, 11 runs (spin-polarised): from 20 s (22 atoms, 45 k-points, 3 steps) to 6.2 min (22 atoms, 90 k-points, 12 steps) on 16 vCPUs, summing to 18 min.", "r²SCAN relaxation, unconverged, 2 runs (11 atoms, spin-polarised, 40 steps): 2.1 min (160 k-points) and 2.8 min (180 k-points) on 16 vCPUs.", "r²SCAN single point, 4 runs (spin-polarised): from 2.7 min (11 atoms, 168 k-points) to 7.5 min (22 atoms, 96 k-points) on 4 vCPUs (Intel Xeon), summing to 17 min.", "r²SCAN relaxation, 2 runs (22 atoms, 45 k-points, spin-polarised): 1.9 min (7 steps) and 2.2 min (6 steps) on 16 vCPUs (Intel Xeon).", "r²SCAN single point with band energies, 2 runs (11 atoms, 168 k-points, spin-polarised): 4.2 min (bands at 31 k-points) and 4.6 min (bands at 294 k-points) on 4 vCPUs (Intel Xeon).", "Together these used 12 vCPU-hours."]}}